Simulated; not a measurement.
{"formula": "BaH2TeO2F4", "space_group": "Pmn2_1", "property": "band gap", "method": {"name": "HSE06, without phonons or spin–orbit coupling, but for the values that name the coupling", "program": "dft"}, "notes": ["HSE06's band edges were sought on its k-mesh, at points where the ground state's bands lie at or near their edges, and where its own levels pointed to a narrower gap. So a place that symmetry doesn't fix is usually taken from those bands, and is only rough.", "The change that spin–orbit coupling makes to the gap is from HSE06 made self-consistent with it.", "Coordinates of k are in the reciprocal axes of the conventional cell."], "caution": "The crystal's structure or ground state is in some doubt; see the notes after the results.", "structure": {"cell": {"a": 8.236, "b": 7.057, "c": 4.697}, "sites": [["Ba", "2a", 0, -0.1439, 0], ["H", "4b", 0.2075, 0.4564, -0.0607], ["Te", "2a", 0, 0.3604, 0.3103], ["O", "4b", 0.1695, 0.5139, 0.1167], ["F", "2a", 0, 0.2376, -0.0657], ["F", "2a", 0, 0.6922, 0.5092], ["F", "4b", 0.1699, 0.1314, 0.3455]], "relaxed_in": "r²SCAN", "starting_structure": "a calculated one from the Open Quantum Materials Database"}, "values": {"band_gap_eV": 6.38, "gap_type": "indirect", "valence_top_at": "Γ", "conduction_bottom_at": "zone-boundary point k = (0.5, 0, 0.5)", "least_direct_gap_eV": 6.45, "least_direct_gap_at": "near k = (0, 0.47, 0.21)", "band_gap_with_spin_orbit_eV": 6.19, "least_direct_gap_with_spin_orbit_eV": 6.22}, "measured": ["Measured: optical gap 5.9 eV."], "ground_state": {"method": "r²SCAN", "program": "dft", "energy_above_hull_meV_per_atom": 38, "band_gap_eV": 5.45, "band_gap_with_spin_orbit_eV": 5.26, "magnetic_order": "none"}, "notes_on_the_results": {"notes": ["The remaining notes are on the crystal's structure and ground state.", "The crystal's relaxation moved far from the starting structure."], "on_the_method": {"known_error": "In our tests on 19 crystals other than halides to which it gave over 6 eV, HSE06 missed the measured gap, mostly an edge of absorption, by 0.65 eV on average, and was usually too narrow."}}, "run_times": {"this_property": ["HSE06 single point with band energies, 2 runs (20 atoms): 24 s (18 k-points, bands at 2 k-points) and 38 s (24 k-points, bands at 9 k-points) on 16 vCPUs (AMD EPYC).", "HSE06+SOC single point with band energies (20 atoms, 18 k-points, bands at 2 k-points): 3.0 min on 16 vCPUs (AMD EPYC).", "Together these used 65 vCPU-minutes."]}}